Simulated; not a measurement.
{"formula": "TiNi2Au", "space_group": "Pmmn", "property": "Bader charges", "method": {"name": "r²SCAN, with Bader's analysis of the density", "program": "our DFT code", "known_error": "In our tests on over 100 crystals, our DFT code's and VASP's mean charges of an element differed by 0.01 e in the median, and by about 0.3 e at most, in perchlorates, where our DFT code's match a calculation with all the electrons."}, "notes": ["A Bader charge is not an oxidation state: in a salt it's usually smaller, and in an alloy it also counts how the atoms share the space.", "Our own script averages the atoms' charges, and gives any maximum of the density on a bond between two like atoms of a non-metal or metalloid to those atoms.", "Electrons between the atoms, as in an electride, count as an atom's unless the density has a maximum there.", "The values leave out spin–orbit coupling."], "structure": {"origin_choice": 2, "cell": {"a": 4.343, "b": 5.369, "c": 4.533}, "sites": [["Ti", "2a", 0.25, 0.25, 0.186], ["Ni", "4e", 0.25, 0.0019, 0.6677], ["Au", "2b", 0.25, 0.75, 0.1795]], "relaxed_in": "r²SCAN", "starting_structure": "a calculated one from the Alexandria database"}, "values": {"mean_charges_e": {"Ti": 1.51, "Ni": -0.27, "Au": -0.98}, "mean_basin_volumes_Å3": {"Ti": 9.3, "Ni": 12.4, "Au": 18.8}}, "ground_state": {"method": "r²SCAN", "program": "our DFT code", "energy_above_hull_meV_per_atom": 79, "magnetic_order": "none"}, "run_times": {"this_property": ["Our DFT code, r²SCAN single point with Bader charges (8 atoms, 864 k-points): 38 s on 4 vCPUs (Intel Xeon)."]}}